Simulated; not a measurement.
{"formula": "Rb3LaF7", "space_group": "Cm", "property": "orbital make-up of the electronic states", "method": {"name": "r²SCAN, with Löwdin's projections of the states", "program": "our DFT code", "known_error": "In our tests on 61 crystals, our DFT code and VASP agreed within 0.05 eV on a centre and 1 point on a share nine times in ten, but another choice of orbitals often changes a share by 10 to 60% of itself, and typically moves a centre by 0.1 eV, or by 0.3 for an early metal's d and 0.7 for a metal's p."}, "notes": ["Our DFT code projects the states on free atoms' orbitals, made orthogonal by Löwdin's method, and our own script averages over energy, so counts and shares are approximate.", "A shell's centre is the mean energy of the middle 80% of its filled states, over all its element's atoms, and its marks are the means around their 10% and 90% points. Its count includes its share of the bonds, so a formally empty shell has one too.", "What a shell has below the lowest energy that is counted, as in the 2s bands of N, O and F, is left out, so its count can be short.", "Energies are from the Fermi level, and states are counted down to −12 eV, or −17 for Rb 4p. A shell may have gaps between its marks, so its centre is a mean and needn't be a level. Weight in a distant band can pull a mark far out, and the centre too.", "Densities of states are of both spins, and are converged to about 5%, except beside narrow peaks and in dips. Those at the Fermi level are averaged over about 0.1 eV, so beside a steep edge they take in its tail.", "The empty d shell of Rb isn't projected on, though those of Ca, Sr and Ba are. So the other atoms' figures take in part of that weight, and can read up to about a fifth higher than they would beside one of those three.", "The rest of the states lies in shells that aren't named, such as most elements' outer s, or in no orbital, as between the atoms. Most metals' empty p shells aren't projected on, so their neighbours' counts and shares take in part of that weight.", "The d shell of La is wide enough to take in part of the neighbours' states, so its weight in the filled states and at the Fermi level can be too high.", "The f shell of La is empty in the free atom, so its count is mixed in from other states, and its weight in the filled states and at the Fermi level depends much on the projection.", "These states are calculated without spin–orbit coupling, which would split Rb 4p.", "The remaining notes are on the crystal's structure and ground state.", "r²SCAN can give a metal moments that are too large, or that the real one lacks, and can choose the wrong order."], "caution": "The crystal's structure or ground state is in some doubt; see the notes after the results.", "structure": {"cell": {"a": 9.727, "b": 9.258, "c": 7.105, "beta": 132.25}, "sites": [["Rb", "2a", 0, 0, 0], ["Rb", "4b", 0.0108, 0.2708, 0.5629], ["La", "2a", 0.5601, 0, 0.1164], ["F", "2a", 0.3738, 0, 0.212], ["F", "2a", 0.6757, 0, 0.9174], ["F", "2a", 0.8637, 0, 0.503], ["F", "4b", 0.1219, 0.2544, 0.2813], ["F", "4b", 0.3787, 0.1962, 0.8167]], "relaxed_in": "r²SCAN", "starting_structure": "a calculated one from the Alexandria database"}, "values": {"filled_shells": {"Rb 4p": {"electrons_per_atom": 6.0, "centre_eV": -7.11, "lower_mark_eV": -7.3, "upper_mark_eV": -7.0}, "La 5d": {"electrons_per_atom": 0.9, "centre_eV": -1.8, "lower_mark_eV": -2.7, "upper_mark_eV": -1.2}, "La 4f": {"electrons_per_atom": 0.2, "centre_eV": -1.12, "lower_mark_eV": -1.8, "upper_mark_eV": -0.6}, "F 2p": {"electrons_per_atom": 5.6, "centre_eV": -1.25, "lower_mark_eV": -2.1, "upper_mark_eV": -0.7}}, "states_at_the_fermi_level_per_eV_per_atom": 0.23, "mean_states_per_eV_per_atom_in_ranges_from_the_fermi_level": {"−1.5 to 0 eV": 1.65, "−0.3 to 0 eV": 0.26, "0 to 0.3 eV": 0.3, "0 to 1.5 eV": 0.061}, "shares_at_the_fermi_level_percent": {"F 2p": 98, "the rest": 1}, "states_at_the_fermi_level_per_eV_per_atom_of_its_element": {"La 5d": 0.004, "La 4f": 0.005, "F 2p": 0.36}}, "ground_state": {"method": "r²SCAN", "program": "our DFT code", "energy_above_hull_meV_per_atom": 88, "magnetic_order": "ferromagnetic", "kind_of_order_is_decided_in_this_method": false}, "notes_on_the_results": {"notes": ["Within 1.5 eV of the Fermi level the density of states, per eV and atom and averaged over about 0.1 eV, is highest (3.60) at −0.80 eV. It stays above half of that from −1.78 to −0.68 eV, which reaches beyond those 1.5 eV. Within 1.5 eV of the Fermi level it is lowest (0.000) at the upper end of that range.", "The remaining notes are on the crystal's structure and ground state.", "The magnetic order is undecided, since the lowest states are too close to rank with confidence.", "The ground state's Fermi level lies about 0.2 eV below a gap of about 6.3 eV, with 1 hole between them for every 11 atoms. The crystal's carriers and moments are those of holes in its anions' p bands. A functional without exact exchange spreads such holes too far, and so can a hybrid on the same symmetric structure. A real crystal would probably trap them, on single anions or in bonds between two, and not be a magnetic metal."]}, "run_times": {"this_property": ["Our DFT code, r²SCAN single point with density of states (11 atoms, 7×7×7 k-mesh, 13×13×13 k-mesh for the density of states, spin-polarised): 4.6 min on 16 vCPUs (Intel Xeon)."]}}